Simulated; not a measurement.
{"formula": "Li2CoIn8", "space_group": "P4/mmm", "property": "relaxed structure and formation energy", "method": {"name": "r²SCAN", "program": "dft", "known_error": "On magnetic metals in our tests, it missed measured formation enthalpies by 0.08 eV per atom and volumes by 2% on average. Its competing phases and elements may have used any of our builds. Put on one zero, their energies agreed within 0.13 meV per atom in nine of ten, but about one magnetic run in fifty ended in another state."}, "notes": ["A learned potential took the relaxation's first steps, and DFT finished it. No distortion of lower symmetry was looked for, except any that an order of spins or orbitals brings, so the crystal may be unstable against one.", "The hull is built from a list of measured and predicted phases of these elements, in the same method. Most of those were relaxed by a learned potential and then loosely by DFT, which in a few left the potential's cell as it was.", "In our tests the cohesive energies of 22 transition metals missed by 0.4 eV per atom on average, and a compound carries its elements' errors in proportion.", "The states at the Fermi level are averaged over about 0.1 eV.", "A label such as In1 counts that element's sites, in the structure's order.", "Our list of phases has no other structure of this formula, so none was compared.", "r²SCAN puts the magnetic metals Cr, Fe and Co too low in energy beside many of their compounds, so one that has been made can seem unstable, most of all where that element is among its competing phases. In our tests, the formation energies of CoSb, Co₂P, Zr₂Co, HfCo₂, FeGe, FeSi and Cr₃Si lay about 0.1 to 0.2 eV per atom above measured ones, but those of Pt's alloys with Cr or Fe (CrPt₃, FePt, FePt₃ and Fe₃Pt) lay about as far below."], "caution": "Some of these results are doubtful; see the notes after them.", "structure": {"cell": {"a": 4.473, "c": 11.963}, "sites": [["Li", "2g", 0, 0, 0.301], ["Co", "1a", 0, 0, 0], ["In", "2e", 0, 0.5, 0.5], ["In", "2h", 0.5, 0.5, 0.309], ["In", "4i", 0, 0.5, 0.1236]], "relaxed_in": "r²SCAN", "before_relaxation": {"source": "a calculated one from the Alexandria database", "space_group": "P4/mmm", "cell": {"a": 4.504, "c": 12.126}, "sites": [["Li", "2g", 0, 0, 0.297], ["Co", "1a", 0, 0, 0], ["In", "2e", 0, 0.5, 0.5], ["In", "2h", 0.5, 0.5, 0.3094], ["In", "4i", 0, 0.5, 0.1226]]}}, "values": {"formation_energy_eV_per_atom": -0.13, "energy_above_hull_meV_per_atom": 23, "cohesive_energy_eV_per_atom": 2.59, "band_gap_eV": 0.0, "states_at_fermi_level_per_eV_per_atom": 0.35, "unenhanced_sommerfeld_coefficient_mJ_per_K2_per_mol_of_atoms": 0.83, "density_g_per_cm3": 6.88, "volume_Å3_per_atom": 21.76, "magnetic_order": "antiferromagnetic", "kind_of_order_is_decided_in_this_method": true, "net_moment_μB_per_formula_unit": 0.0, "dimensions_of_bonding": 3, "is_polar": false, "nearest_neighbours_Å": {"Co–In": 2.68, "In–In": 2.96, "Li–In": 3.08}, "neighbours": {"Li": "12 In (4 at 3.08, 4 at 3.16 and 4 at 3.27 Å)", "Co": "8 In at 2.68 Å [cube]", "In1": "8 In (4 at 3.16 and 4 at 3.20 Å) and 4 Li at 3.27 Å [cuboctahedron]", "In2": "8 In (4 at 3.15 and 4 at 3.20 Å) and 4 Li at 3.16 Å [cuboctahedron]", "In3": "2 Co at 2.68 Å (113° apart), 7 In (1 at 2.96, 2 at 3.15 and 4 at 3.16 Å) and 2 Li at 3.08 Å"}, "shortest_distances_of_other_pairs_Å": {"Li–Co": 3.6}, "lowest_mixture_of_other_formulas": [{"formula": "CoIn3", "space_group": "P4_2/mnm", "share_of_atoms": 0.364, "formation_energy_eV_per_atom": -0.011, "structure_is_from": "the Materials Project"}, {"formula": "Li5In6", "space_group": "P-1", "share_of_atoms": 0.352, "formation_energy_eV_per_atom": -0.364, "structure_is_from": "our own calculations"}, {"formula": "LiIn12", "space_group": "Im-3", "share_of_atoms": 0.284, "formation_energy_eV_per_atom": -0.072, "structure_is_from": "Alexandria"}], "energy_above_that_mixture_meV_per_atom": 23}, "notes_on_the_results": {"notes": ["The formation energy is relative to bcc Li, ferromagnetic fcc Co (lower in r²SCAN than its usual form) and tetragonal In.", "Only some starts reach its moments, and DFT often gives such a metal moments that the real one lacks, so this one's may not be real."]}, "run_times": {"relaxation_and_ground_state": ["The learned potential PET-OMat, first guess at the structure, which DFT may not use (11 atoms): 11 s on 4 vCPUs (AMD EPYC).", "r²SCAN single point, 13 runs: from 7 s (11 atoms, 128 k-points, light settings) to 96 s (22 atoms, 64 k-points, spin-polarised, light settings) on 4 vCPUs, summing to 6.4 min.", "r²SCAN relaxation, 5 runs: from 22 s (11 atoms, 196 k-points, 4 steps) to 70 s (22 atoms, 100 k-points, spin-polarised, 4 steps) on 4 vCPUs, summing to 3.3 min.", "r²SCAN relaxation (22 atoms, 196 k-points, spin-polarised, 4 steps): 27 s on 16 vCPUs (AMD EPYC).", "r²SCAN single point with band energies (22 atoms, 196 k-points, bands at 60 k-points, spin-polarised): 59 s on 16 vCPUs (AMD EPYC).", "Together these used 63 vCPU-minutes."]}}